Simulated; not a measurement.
{"formula": "Mo3Fe3C", "space_group": "Fd-3m", "property": "orbital make-up of the electronic states", "method": {"name": "r²SCAN, with Löwdin's projections of the states", "program": "our DFT code", "known_error": "In our tests on 61 crystals, our DFT code and VASP agreed within 0.05 eV on a centre and 1 point on a share nine times in ten, but another choice of orbitals often changes a share by 10 to 60% of itself, and typically moves a centre by 0.1 eV, or by 0.3 for an early metal's d and 0.7 for a metal's p."}, "notes": ["Our DFT code projects the states on free atoms' orbitals, made orthogonal by Löwdin's method, and our own script averages over energy, so counts and shares are approximate.", "A shell's centre is the mean energy of the middle 80% of its filled states, over all its element's atoms, and its marks are the means around their 10% and 90% points. Its count includes its share of the bonds, so a formally empty shell has one too.", "Energies are from the Fermi level, and states are counted down to −12 eV, or −17 for Mo 4d and C 2p. A shell may have gaps between its marks, so its centre is a mean and needn't be a level. Weight in a distant band can pull a mark far out, and the centre too.", "Densities of states are of both spins, and are converged to about 5%, except beside narrow peaks and in dips. Those at the Fermi level are averaged over about 0.1 eV, so beside a steep edge they take in its tail.", "The rest of the states lies in shells that aren't named, such as most elements' outer s, or in no orbital, as between the atoms. Most metals' empty p shells aren't projected on, so their neighbours' counts and shares take in part of that weight.", "The remaining notes are on the crystal's structure and ground state.", "r²SCAN puts the magnetic metals Cr, Fe and Co too low in energy beside many of their compounds, so one that has been made can seem unstable, most of all where that element is among its competing phases.", "r²SCAN can give a metal moments that are too large, or that the real one lacks, and can choose the wrong order."], "values": {"filled_shells": {"Mo 4d": {"electrons_per_atom": 5.2, "centre_eV": -2.93, "lower_mark_eV": -6.1, "upper_mark_eV": -0.6}, "Fe 3d": {"electrons_per_atom": 6.7, "centre_eV": -2.79, "lower_mark_eV": -4.7, "upper_mark_eV": -0.9}, "C 2p": {"electrons_per_atom": 3.2, "centre_eV": -5.06, "lower_mark_eV": -6.6, "upper_mark_eV": -2.4}}, "states_at_the_fermi_level_per_eV_per_atom": 0.79, "mean_states_per_eV_per_atom_in_ranges_from_the_fermi_level": {"−1.5 to 0 eV": 0.87, "−0.3 to 0 eV": 0.79, "0 to 0.3 eV": 0.81, "0 to 1.5 eV": 0.79}, "shares_at_the_fermi_level_percent": {"Mo 4d": 58, "Fe 3d": 31, "C 2p": 3, "the rest": 8}, "states_at_the_fermi_level_per_eV_per_atom_of_its_element": {"Mo 4d": 1.07, "Fe 3d": 0.58, "C 2p": 0.15}}, "structure": {"origin_choice": 2, "cell": {"a": 11.187}, "sites": [["Mo", "48f", 0.4328, 0.125, 0.125], ["Fe", "16c", 0, 0, 0], ["Fe", "32e", 0.207, 0.207, 0.207], ["C", "16d", 0.5, 0.5, 0.5]], "relaxed_in": "r²SCAN", "starting_structure": "a calculated one from the Materials Project"}, "ground_state": {"method": "r²SCAN", "program": "our DFT code", "energy_above_hull_meV_per_atom": 59, "magnetic_order": "ferromagnetic"}, "notes_on_the_results": {"notes": ["Within 1.5 eV of the Fermi level the density of states, per eV and atom and averaged over about 0.1 eV, is highest (1.37) at the upper end of that range. Within 1.5 eV of the Fermi level it is lowest (0.53) at +0.55 eV."]}, "run_times": {"this_property": ["Our DFT code, r²SCAN single point with density of states (28 atoms, 6×6×6 k-mesh, 10×10×10 k-mesh for the density of states, spin-polarised): 1.7 min on 16 vCPUs (AMD EPYC)."]}}